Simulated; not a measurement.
{"property": "adsorption energy", "adsorbate": "tBuNH2", "adsorbate_name": "tert-butylamine", "adsorbate_formula": "C4H11N", "surface": "bare CoSi₂(111), ending in a Si–Co–Si trilayer", "series": ["Adsorption of ammonia and the primary amines, RNH2, on bare CoSi₂(111), ending in a Si–Co–Si trilayer, changing the group R", "Adsorption of tBuNH2 on bare silicides and aluminides, changing the compound"], "definition": "The energy of the slab with one adsorbate, less those of the relaxed clean slab and the free adsorbate, so that a negative one means binding. It has no zero-point, thermal or spin–orbit term.", "method": "Plane-wave PAW DFT, with a dipole correction and Gaussian smearing of 0.2 eV, extrapolated to none. r²SCAN+rVV10 relaxed the slabs at a cutoff of 570 eV with a shifted 3×3 mesh. rev-vdW-DF2 and vdW-DF2 each relaxed the lowest structure and its references again, with no search of its own (so a looser form may be lower in it) and with the slab scaled to its own lattice, at 510 eV (570 for vdW-DF2). The free adsorbate is in a box, at Γ with 0.01 eV of smearing, relaxed from a conformer that the learned potential OrbMol chose. The DFT code's cutoffs are the middle of a smooth edge, and its single points have its search for lower electronic states. The slab's runs have no spin.", "slab": "The slab was cut from the bulk crystal, with 3 Si–Co–Si trilayers. The lowest is held at the bulk's places. Its cell has 54 Si and 27 Co, and one adsorbate on one side, which is 0.91 per nm².", "search": "The learned potential PET-MAD with D3 and another learned potential proposed poses from 240 starts and 48 further moves. DFT took a few steps in 9 trials, and went on to relax 4. The search was for the whole molecule, and didn't look for its reactions, whose products may lie much lower. Starts were put in contact, so a barrier may lie between the gas and a structure here.", "known_errors": "This sort of face wasn't checked against measurements. On others r²SCAN+rVV10 mostly bound small adsorbates too strongly, with mean errors of 23% for atoms, radicals and CO on bare metals, 31% for other molecules there and 41% on bare conducting compounds. Against the RPA on its own structures, on Cu, Ru, Mo and TiN, r²SCAN+rVV10 bound molecules more strongly by 0.42 eV on average (44%, in 38 cases), and atoms and radicals by 0.45 eV (12%, in 17). rev-vdW-DF2 did so by 21% and 13%. In 70 random cases, two searches that were at least as thorough as this one differed by over 0.05 eV in five (by up to 1.2 eV, or about 50%), and in a sixth only one of them found a minimum with the molecule whole. So a lower structure is missed in a few per cent or more. In 25 cases, 1.3 to 2 times the area moved the energy by 0.02 eV on average (1%), and 0.19 at most. On ten metallic faces two more held layers moved CO's and O's energies by 0.06 eV on average (2%), and by 0.13 at most.", "adsorption_energy_eV": {"r²SCAN+rVV10": -1.48, "rev-vdW-DF2": -1.27, "vdW-DF2": -0.77}, "agreement": "The 3 functionals agree on the sign. They span 0.71 eV, or 48% of r²SCAN+rVV10's value.", "log10_of_the_desorption_rate_per_s": {"about": "Only an estimate, which takes the binding energy for the barrier. Its prefactor of 1e16 per second is assumed, and could be off by two or three powers of ten. Each 0.1 eV of error in the energy is about another, and r²SCAN+rVV10 mostly binds too strongly, so the true rate is probably higher, and may lie outside the range. A reaction may come first.", "150 °C": {"r²SCAN+rVV10": -2, "range_over_the_functionals": [-2, 7]}, "300 °C": {"r²SCAN+rVV10": 3, "range_over_the_functionals": [3, 9]}}, "in_r²SCAN+rVV10": {"geometry": {"about": "A bond here is a distance within 0.4 Å of the sum of two covalent radii, or 0.3 Å with H.", "binding": "Its N is bonded to 1 Si of the surface.", "bonds_to_the_surface": {"adsorbate N (which had bonds to 1 C and 2 H) to surface Si": {"ang": [1.97], "bond_index_ICOBI": [0.55]}}, "height_of_its_lowest_N_over_the_outermost_Si_ang": 1.87, "its_most_changed_bonds_free_and_adsorbed_ang": {"C–N": [[1.473, 1.521]], "C–C": [[1.533, 1.517], [1.526, 1.519], [1.526, 1.526]], "N–H": [[1.015, 1.025], [1.015, 1.024]]}, "angles_free_and_adsorbed_deg": {"at its bonded N": [[106.1, 109.6, 109.6], [104.7, 108.6, 108.6]]}, "largest_move_in_the_slab_but_for_H_ang": {"Co": 0.13}, "shortest_distance_to_its_periodic_images_ang": 7.64}, "parts_of_the_energy_eV": {"straining_the_slab": 0.07, "straining_the_adsorbate": 0.09, "joining_the_two_in_those_shapes": -1.64}, "rVV10's_term_within_the_whole_eV": -0.4, "bader_charges_e": {"net_on_the_adsorbate's_atoms": -0.01, "at_its_closest_bonds_before_and_after": {"adsorbate N (which had bonds to 1 C and 2 H)": [-1.03, -1.27], "surface Si": [0.41, 0.83]}}, "dipole_of_the_free_adsorbate_debye": 1.21, "work_function_clean_and_covered_eV": [5.33, 3.94], "other_relaxed_structures": [{"binding": "Its N is bonded to 1 Co of the surface.", "closest_bonds": ["adsorbate N (which had bonds to 1 C and 2 H) to surface Co, 2.12 Å"], "energy_from_the_same_zero_eV": -0.89}], "structure": {"about": "In Å, from the slab's nearest atom, with z along the outward normal.", "cell_ang": [[11.259, 0.0, 0.0], [-5.629, 9.75, 0.0], [0.0, 0.0, 29.0]], "adsorbate": ["C 0.19 0.68 4.31", "C -0.19 -0.22 3.14", "C 0.48 -1.58 3.26", "C -1.69 -0.35 3.02", "N 0.35 0.45 1.88", "H 1.28 0.81 4.37", "H -0.27 1.67 4.21", "H -0.15 0.24 5.24", "H 0.15 -2.06 4.18", "H 0.22 -2.22 2.42", "H 1.57 -1.49 3.29", "H -2.17 0.62 2.86", "H -2.09 -0.79 3.93", "H -1.97 -1.00 2.19", "H 0.08 1.44 1.90", "H 1.37 0.47 1.93"], "nearest_atoms_of_the_slab": ["Si 0.00 0.00 0.00", "Co 1.90 1.09 -0.74", "Si -3.76 0.00 -0.01", "Co 0.00 -2.16 -0.66", "Si 1.87 -3.25 0.01", "Si 3.76 0.01 -0.01", "Si -1.88 -3.25 0.02", "Si 1.90 3.25 0.00", "Si -1.89 3.24 0.02", "Co -1.88 1.08 -0.70", "Si 0.00 2.17 -1.40", "Co -3.76 -2.18 -0.61", "Si -1.89 -1.10 -1.40", "Si 1.89 -1.09 -1.39", "Co 0.00 4.32 -0.59"]}}, "as_the_other_functionals_relaxed_it": {"rev-vdW-DF2": {"lattice_longer_by_percent": 0.8, "bond_from_its_N_to_Si_ang": 2.0}, "vdW-DF2": {"lattice_longer_by_percent": 3.1, "bond_from_its_N_to_Si_ang": 2.12}}, "orbital_levels_from_the_vacuum_eV": {"about": "An empty level within 1.2 eV of the vacuum is left out.", "r²SCAN+rVV10": {"free_adsorbate": {"highest_filled": -5.71}}}, "runs_below": "They are those on the slab with its adsorbate, and any that ran out of memory. The references' had like inputs, and are left out with their warnings. The first steps were stopped after six on purpose, which the DFT code can call a failure.", "run_times": ["relaxations with a learned potential, and not DFT (97 atoms): 13 s on one shared H100.", "search for poses with the learned potential PET-MAD-S 1.6.0 and D3 (97 atoms): 1,330 s on 16 vCPUs (AMD EPYC).", "r²SCAN+rVV10 first steps from several poses in the DFT code, 3 runs (97 atoms): 393 to 1,881 s each on 8 vCPUs (AMD EPYC).", "r²SCAN+rVV10 relaxation, 4 runs (97 atoms): 289 to 946 s each on 8 vCPUs (AMD EPYC).", "r²SCAN+rVV10 single point, 2 runs (97 atoms): 380 to 528 s each on 8 vCPUs (AMD EPYC).", "rev-vdW-DF2 relaxation (97 atoms): 568 s on 8 vCPUs (AMD EPYC).", "rev-vdW-DF2 single point (97 atoms): 78 s on 8 vCPUs (AMD EPYC).", "vdW-DF2 relaxation (97 atoms): 990 s on 8 vCPUs (AMD EPYC).", "vdW-DF2 single point (97 atoms): 149 s on 8 vCPUs (AMD EPYC)."]}